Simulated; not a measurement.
{"formula": "Na2PmAcSe4", "space_group": "P2/m", "property": "electric field gradients and quadrupole couplings", "method": {"name": "r²SCAN+rVV10", "program": "our DFT code", "known_error": "In our tests on 74 crystals, 83 quadrupole couplings of various elements lay typically 10% from the measured ones, and within 25% four times in five, though small ones can be far off."}, "notes": ["The gradients are for atoms at rest. Vzz is the tensor's principal value of largest size. A coupling is the size of eQVzz/h, for the isotope's tabulated quadrupole moment Q (Stone, IAEA, INDC(NDS)-0833, 2021). A site's number counts its element's sites in the structure's order.", "We haven't compared a gradient at Ac with measurement, so the known error doesn't cover it.", "Any hyperfine field from the 4f moments of Pm is left out.", "The values leave out spin–orbit coupling.", "The remaining notes are on the crystal's structure and ground state.", "Pm is calculated as trivalent, with its 4f electrons held in the core, so their moment and levels are left out. Its PAW file is pslibrary's, regenerated with an added f projector that was set by agreement with VASP.", "The gap in r²SCAN+rVV10 is usually too narrow, but the 4f levels that are left out, above all Pr's and Tb's, can really lie inside a wide gap, and make the real one narrower still.", "With spin–orbit coupling a gap in r²SCAN+rVV10 is usually too narrow, so it needn't be nearer the real one than the gap without.", "The ground state's values with spin–orbit coupling are our DFT code's without it, plus the changes that VASP finds in r²SCAN, since our DFT code can't add it with our PAW files that hold 4f electrons in the core."], "caution": "The crystal's structure or ground state is in some doubt; see the notes after the results.", "structure": {"cell": {"a": 7.327, "b": 4.349, "c": 7.551, "beta": 110.05}, "sites": [["Na", "1a", 0, 0, 0], ["Na", "1f", 0, 0.5, 0.5], ["Pm", "1e", 0.5, 0.5, 0], ["Ac", "1g", 0.5, 0, 0.5], ["Se", "2m", 0.2594, 0, 0.7642], ["Se", "2n", 0.2534, 0.5, 0.2384]], "relaxed_in": "r²SCAN+rVV10", "starting_structure": "a calculated one from the Alexandria database"}, "values": {"sites": {"Na1": {"Vzz_1e21_V_per_m2": 0.063, "asymmetry": 0.51, "Vzz_axis": "at 49° to its shortest bond (to Se)", "isotope": "23Na", "quadrupole_coupling_size_MHz": 0.159, "highest_NQR_line_MHz": 0.083}, "Na2": {"Vzz_1e21_V_per_m2": 0.118, "asymmetry": 0.55, "Vzz_axis": "along a", "isotope": "23Na", "quadrupole_coupling_size_MHz": 0.297, "highest_NQR_line_MHz": 0.156}, "Pm": {"Vzz_1e21_V_per_m2": null}, "Ac": {"Vzz_1e21_V_per_m2": 8.5, "asymmetry": 0.61}, "Se1": {"Vzz_1e21_V_per_m2": -3.63, "asymmetry": 0.51}, "Se2": {"Vzz_1e21_V_per_m2": 3.42, "asymmetry": 0.42}}}, "ground_state": {"method": "r²SCAN+rVV10", "program": "our DFT code", "energy_above_hull_meV_per_atom": 11, "magnetic_order_without_4f_moments": "none"}, "notes_on_the_results": {"notes": ["In 10²¹ V/m², Vzz comes out as +2.71 (asymmetry 0.21) at Pm. That isn't given as a value, since the 4f electrons are frozen as a round shell, which leaves out their own gradient.", "The remaining notes are on the crystal's structure and ground state.", "The ground state's band edges weren't searched for again with spin–orbit coupling, so its gap with that may be too wide."]}, "run_times": {"this_property": ["Our DFT code, r²SCAN+rVV10 single point with electric field gradients (8 atoms, 168 k-points): 41 s on 4 vCPUs (Intel Xeon)."]}}